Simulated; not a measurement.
{"what": "The passage of one Sn atom through monolayer 1H-TaS₂ with two S vacancies, one in each face and as close as they can be.", "series": ["Metals through monolayer 1H-TaS₂ with two S vacancies, one in each face and as close as they can be (the metal changes)", "Sn through openings in monolayer 1H-TaS₂ (the opening changes)", "Sn through sheets with two chalcogen vacancies, one in each face and as close as they can be (the sheet changes)"], "method": "Plane-wave PAW DFT in our DFT code, with a smooth cutoff about 330 eV, Gaussian smearing of 0.1 eV, a dipole correction and a search for lower electronic states at each minimum and top. Structures, and every value that names no other method, are from rev-vdW-DF2 on a shifted 2×2 k-mesh, at its own lattice constant. The values of r²SCAN+rVV10, RPBE are single points at those structures, and not their own minima or saddles. RPBE has no dispersion. In our tests r²SCAN+rVV10 made cells of this sheet magnetic with no guest, which is probably false and makes that method's values noisy. Each value under energies includes the change that rev-vdW-DF2 gave on a shifted 4×4 k-mesh. The periodic cell is neutral, with one guest, and the sheet free-standing, with no substrate, metal film or field. Energies are static, with no zero-point or thermal terms, and with collinear spin and no spin–orbit coupling.", "search": "The learned potential PET-MAD-S 1.6 proposed the structures: it dropped the atom on up to ten spots of each face (or of one, where they're alike) and put it at 16 random places in the sheet, all within 2.5 Å of the defect's middle, and relaxed 7 ways through, of which 2 had their minima relaxed in DFT. The minima and tops given here were then relaxed in rev-vdW-DF2, with every atom free and the cell fixed, the tops by a climbing elastic band. The atom was also dropped into the widest channel in rev-vdW-DF2 itself. The path is the lowest over all those hops, which may be joined through copies by symmetry. Hops that looked far lower than the highest weren't climbed. No path was tried on which the atom stays behind in place of one of the sheet's, so a lower route may exist. The landings and the path were chosen on the coarser k-mesh. In choosing the deepest minimum, one more within 0.15 eV of the lowest was also compared on the finer one.", "lab_check": "The barriers are unchecked, as we found no measured one for a metal's passage through a known opening. Against related measurements, mostly on supported sheets or bulk crystals, r²SCAN+rVV10 missed two of our marks. Taking a top under the free atom's energy plus 0.3 eV as passable, it gave 4 of 5 reported outcomes (3 of them inferred with DFT's help), but not the only one that was blocked, Au at bilayer silica. For K on graphene it gave a binding 46% (0.46 eV) stronger, and a height just over 7% lower, than those on graphite, against marks of 25% and 7%. It met our marks on 6 bond lengths in graphene's holes (1.2% off on average; 4 are EXAFS fits of N-doped carbon powders) and on adatoms' sites and magnetism (5 of 6 right, but not Co's site).", "known_errors": "The search can miss a lower path or minimum. A second one, with other random starts and twice the effort, moved 5 of 58 random cases' barriers by over 0.1 eV: one down by 0.4 eV (53%), and four up by 8 to 14%. Another learned potential led DFT to a barrier over 0.1 eV lower in 2 of 27 (by 4 to 5%), and to such a deeper minimum in 1 of 28 (by 7% of its binding). Cells about twice as large moved 10 barriers by 0.05 eV on average (1.5% of their mean, but 45% of the smallest), and their binding energies by up to 7%, though the cases that depend most on the k-mesh weren't among them. In 4 cases VASP, on the same structures, differed by up to 0.02 eV in the barrier (at most 8%) and up to 0.13 eV in the binding energy (29% of that one).", "definitions": "A minimum counts if the guest has pulled none of the sheet's atoms from its place and lies within 3.3 Å of the defect's axis, or else only where no other was found. A landing is the lowest such one that an atom dropped from that side relaxed into, which can lie within the sheet, or at which the proposed paths stopped at over 2.1 Å from the middle on that side, if the way from there has the same top. A barrier is the path's top over that landing, so it leaves out the energy to get away again afterwards. The binding energy is the free atom's and the empty sheet's, less that of the deepest minimum that counts, which needn't lie on the path. A height is over the sheet's middle plane, as that lies about the atom. The solid metal is β-Sn.", "empty_sheet": {"cell": "Ta16S30", "unstrained_lattice_constant_A": 3.325, "faces_are_alike": true, "widest_straight_channel_radius_to_the_nuclei_A": 1.89, "cell_moment_muB": {"rev-vdW-DF2": 0.0, "r²SCAN+rVV10": 0.42, "RPBE": 0.0}, "work_function_of_the_upper_face_eV": 5.96, "about": "This is the lowest form that was found from starts near the plain cut. One whose atoms have hopped to other sites could be lower.", "largest_move_as_the_opening_relaxed_A": 0.08}, "free_atom_moment_muB": {"rev-vdW-DF2": 2.0, "r²SCAN+rVV10": 2.0, "RPBE": 2.0}, "energies": {"barrier_from_above_eV": {"rev-vdW-DF2": 2.15, "r²SCAN+rVV10": 2.0, "RPBE": 2.49}, "binding_energy_eV": {"rev-vdW-DF2": 3.93, "r²SCAN+rVV10": 3.86, "RPBE": 3.14}, "top_over_the_free_atom_eV": {"rev-vdW-DF2": -1.77, "r²SCAN+rVV10": -1.87, "RPBE": -0.65}, "deepest_minimum_over_the_solid_metal_eV": {"rev-vdW-DF2": -0.63}, "top_over_the_solid_metal_eV": {"rev-vdW-DF2": 1.52}, "deepest_minimum_over_an_adatom_on_the_perfect_sheet_eV": {"rev-vdW-DF2": -0.04, "r²SCAN+rVV10": -0.33, "RPBE": -0.03}, "top_over_an_adatom_on_the_perfect_sheet_eV": {"rev-vdW-DF2": 2.11, "r²SCAN+rVV10": 1.67, "RPBE": 2.46}}, "agreement": {"barrier_from_above": "The 3 functionals span 0.49 eV (23% of rev-vdW-DF2's value), and agree on the sign.", "binding_energy": "The 3 functionals span 0.79 eV (20% of rev-vdW-DF2's value), and agree on the sign.", "top_over_the_free_atom": "The 3 functionals span 1.22 eV (69% of rev-vdW-DF2's value), and agree on the sign."}, "rates": {"about": "log₁₀ of the passages a second of an atom at the upper landing, by Arrhenius's law with an assumed, and not calculated, attempt frequency of 10¹³ per second. It leaves out getting away on the far side, and the atom's leaving by easier ways.", "at_100_C": {"rev-vdW-DF2": -16.0, "r²SCAN+rVV10": -14.0, "RPBE": -20.6, "spread_in_decades": 6.6}, "at_400_C": {"rev-vdW-DF2": -3.1, "r²SCAN+rVV10": -2.0, "RPBE": -5.6, "spread_in_decades": 3.7}}, "landing_from_above": {"height_A": 2.68, "nearest_neighbours_A": {"S": [2.79, 2.8], "Ta": [3.14, 3.15]}, "guest_hirshfeld_moment_muB": 0.0, "guest_bader_charge_e": 0.6, "largest_move_of_a_sheet_atom_A": 0.2, "cell_moment_muB": {"rev-vdW-DF2": 0.0, "r²SCAN+rVV10": 1.21, "RPBE": 0.52}, "work_function_of_the_upper_face_eV": 5.69}, "top_of_the_path": {"height_A": 0.1, "nearest_neighbours_A": {"Ta": [2.63, 2.63, 2.74]}, "guest_hirshfeld_moment_muB": 0.0, "guest_bader_charge_e": -0.09, "largest_move_of_a_sheet_atom_A": 1.14, "cell_moment_muB": {"rev-vdW-DF2": 0.0, "r²SCAN+rVV10": 0.37, "RPBE": 0.0}, "work_function_of_the_upper_face_eV": 5.76, "energy_of_bending_the_sheet_alone_eV": 2.53}, "path": {"about": "From above to below, in rev-vdW-DF2, without the finer mesh. Energies count from the landing from above, and the images' include the smearing's entropy.", "steps": [{"minimum_eV": 0.0, "height_A": 2.68, "nearest_neighbours_A": {"S": [2.79, 2.8], "Ta": [3.14, 3.15]}}, {"hop": "climbed", "top_eV": 2.17, "images_height_A": [2.68, 2.63, 1.8, 0.94, 0.1, -0.88, -1.63, -2.54, -2.68], "images_eV": [0.0, 0.06, 1.14, 1.84, 2.18, 1.95, 1.23, 0.21, 0.0], "images_cell_moment_muB": [0, 0, 0, 0, 0, 0, 0, 0, 0]}, {"minimum_eV": 0.0, "height_A": -2.68, "nearest_neighbours_A": {"S": [2.79, 2.8], "Ta": [3.14, 3.15]}}], "crosses_this_far_from_the_axis_A": 0.3}, "structures": {"about": "Cartesian positions in Å, from rev-vdW-DF2, of the guest and of 24 of the sheet's atoms about its way.", "cell": [[13.302, 0.0, 0.0], [-6.651, 11.52, 0.0], [0.0, 0.0, 17.0]], "empty": ["Ta -1.70 0.98 0.00", "Ta -3.27 3.82 0.00", "S -1.63 2.81 1.59", "S -1.63 2.81 -1.59", "Ta 1.66 -4.81 0.00", "Ta 0.00 -1.87 0.00", "S 1.60 -2.83 1.56", "S 1.60 -2.83 -1.56", "Ta 1.62 0.94 0.00", "S 3.25 0.03 1.56", "S 3.25 0.03 -1.56", "Ta -0.02 3.83 0.00", "S 1.65 2.81 1.55", "S 1.65 2.81 -1.55", "Ta 3.28 -1.90 0.00", "Ta 4.99 0.97 0.00", "Ta 3.32 3.88 0.00", "Ta -4.94 0.92 0.00", "S -3.25 0.01 1.59", "S -3.25 0.01 -1.59", "Ta -1.70 -4.82 0.00", "Ta -3.33 -1.90 0.00", "S -1.61 -2.83 1.55", "S -1.61 -2.83 -1.55"], "landing_from_above": ["Sn -0.70 -0.38 2.65", "Ta -1.55 0.89 -0.09", "Ta -3.30 3.86 0.01", "S -1.62 2.76 1.54", "S -1.64 2.82 -1.58", "Ta 1.69 -4.79 0.01", "Ta -0.01 -1.78 -0.08", "S 1.58 -2.78 1.54", "S 1.62 -2.83 -1.57", "Ta 1.55 0.90 -0.02", "S 3.23 0.02 1.55", "S 3.25 0.03 -1.55", "Ta 0.00 3.80 0.00", "S 1.63 2.79 1.55", "S 1.65 2.80 -1.54", "Ta 3.31 -1.91 -0.01", "Ta 5.02 0.95 0.02", "Ta 3.33 3.87 0.02", "Ta -5.03 0.94 0.00", "S -3.22 0.00 1.55", "S -3.28 0.03 -1.57", "Ta -1.69 -4.83 0.01", "Ta -3.31 -1.91 -0.04", "S -1.61 -2.79 1.55", "S -1.62 -2.85 -1.56"], "top_of_the_path": ["Sn -0.26 -0.14 0.11", "Ta -2.24 1.34 -0.78", "Ta -3.40 3.88 -0.10", "S -1.66 2.78 1.23", "S -1.62 3.23 -1.97", "Ta 1.67 -4.88 0.09", "Ta 0.04 -2.65 0.84", "S 2.02 -3.03 1.98", "S 1.56 -2.81 -1.20", "Ta 2.11 1.22 -0.03", "S 3.37 0.03 1.66", "S 3.32 -0.11 -1.59", "Ta 0.02 3.92 -0.16", "S 1.56 2.91 1.55", "S 1.70 2.92 -1.69", "Ta 3.41 -1.93 0.16", "Ta 5.03 0.99 -0.01", "Ta 3.37 3.86 -0.01", "Ta -5.04 1.01 -0.09", "S -3.25 0.11 1.31", "S -3.54 -0.23 -1.88", "Ta -1.65 -4.88 0.09", "Ta -3.38 -1.95 0.01", "S -1.99 -2.98 1.91", "S -1.52 -2.86 -1.28"]}, "run_times": ["relaxation with rev-vdW-DF2 in our DFT code (3 atoms): 9 s on 8 vCPUs (AMD EPYC).", "starting structures, relaxed by the learned potential PET-MAD-S 1.6 (46 atoms): 27 s on 4 vCPUs (AMD EPYC).", "rev-vdW-DF2 relaxations in our DFT code, with searches for lower electronic states, 21 runs (46 to 47 atoms): 79 to 269 s each on 16 vCPUs (AMD EPYC, Intel Xeon).", "a search for resting places and paths, by the learned potential PET-MAD-S 1.6 (47 atoms): 688 s on 8 vCPUs (AMD EPYC).", "rev-vdW-DF2 climbing elastic band in our DFT code, with a search for lower electronic states at its top, 3 runs (47 atoms): 439 to 543 s each on 16 vCPUs (AMD EPYC, Intel Xeon).", "single points in our DFT code, with searches for lower electronic states, by rev-vdW-DF2, r²SCAN+rVV10, RPBE, 5 runs (1 to 47 atoms): 150 to 1,718 s each on 16 vCPUs (AMD EPYC, AMD EPYC 9755).", "single points in our DFT code, with searches for lower electronic states, by rev-vdW-DF2 (46 atoms): 72 s on 16 vCPUs (AMD EPYC).", "rev-vdW-DF2 relaxation of the solid metal in our DFT code (2 atoms): 22 s on 8 vCPUs (AMD EPYC)."]}